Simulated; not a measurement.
{"formula": "VMnP", "space_group": "P-62m", "property": "optical response and colour of a metal", "method": {"name": "r²SCAN", "program": "dft", "known_error": "In our tests on 21 metals, its reflectance near 633 nm missed the measured one by 4 percentage points in the median, but by 19 to 28 in copper, TiN and AuAl₂, and in an earlier test by 38 in VN."}, "notes": ["The spectrum is that of independent particles, without local fields or spin–orbit coupling. The free electrons' damping isn't calculated, but taken as 0.1 eV. The transitions between bands are smeared by 0.1 eV, and their lifetimes, which would smooth peaks and dips, are left out.", "A reflectance is a flat surface's at normal incidence, and the colour is that of its mirror reflection in daylight. They and ε are means over polarisations. The film is free-standing and has that mean ε, and the sunlight is AM1.5G. The sphere is far smaller than the wavelength, and a value for a range is a mean over photon energy.", "These are the figures of the magnetic order that is given, and can change much with that order. The plasma energy and colour can be far off if the moments are false. Its magnetic order, with its orbitals, has less symmetry than the structure, and so adds to any difference between polarisations. Domains, or warmth, would average that part out.", "The lowest plasmon is taken as the first energy at which ε₁ rises through zero with an ε₂ under 2, or under 5 if that zero is sharp. The strongest peak of energy loss can lie far higher. Over 8 eV ε₁ often grazes zero, so the plasmon can be many eV wide, and another zero could have counted. Its energy hasn't been tested against measurement.", "The remaining notes are on the crystal's structure and ground state.", "r²SCAN can give a metal moments that are too large, or that the real one lacks, and can choose the wrong order."], "caution": "The crystal's structure or ground state is in some doubt; see the notes after the results.", "structure": {"cell": {"a": 6.128, "c": 3.336}, "sites": [["V", "3f", 0.4081, 0, 0], ["Mn", "3g", 0.7447, 0, 0.5], ["P", "1a", 0, 0, 0], ["P", "2d", "1/3", "2/3", 0.5]], "relaxed_in": "r²SCAN", "starting_structure": "a calculated one from the Open Quantum Materials Database"}, "values": {"unscreened_plasma_energy_of_free_electrons_eV": 2.2, "polarisation_of_plasmon_and_onset": "along c", "lowest_plasmon_eV": 22.27, "interband_onset_eV": null, "reflectance_percent": {"450 nm": 51, "550 nm": 58, "633 nm": 59, "650 nm": 60}, "permittivity_at_633_nm": {"ε1": -2.3, "ε2": 26}, "interband_ε2": {"0.5 eV": 80, "0.75 eV": 59, "1 eV": 47, "1.25 eV": 39, "1.5 eV": 34, "2 eV": 25, "3 eV": 14, "5 eV": 7.9}, "plasmonic_quality_−ε1/ε2_at_633_nm": 0.09, "colour_CIELAB": {"L*": 80, "a*": -1, "b*": 6, "C*": 6}, "sunlight_absorbed_by_an_opaque_piece_percent": 40, "daylight_through_a_10_nm_film_percent": 20, "width_of_hyperbolic_range_eV": null, "absorption_of_a_small_sphere_in_water_um2_per_um3": {"400 to 700 nm": 15, "700 to 1350 nm": 3.8}, "mean_interband_ε2_from_800_to_2500_nm": 49}, "ground_state": {"method": "r²SCAN", "program": "dft", "energy_above_hull_meV_per_atom": 10, "magnetic_order": "ferrimagnetic"}, "notes_on_the_results": {"notes": ["The free electrons' plasma energy is 2.20 eV (2.0 across c and 2.5 along c). The plasmon is given for light polarised along c, where the crystal conducts best. That polarisation's ε₁ first rises through zero at 0.20 eV, but with an ε₂ of 166 that is too damped to count as a plasmon. The lowest zero that is sharp, or has little loss, is the plasmon at 22.27 eV.", "Up to 8 eV, the mean ε₂ of the transitions between bands has a local peak of 11 at 6.2 eV. For light polarised along c, the ε₂ of the transitions between bands is already over 1 at 0.3 eV, the lowest energy that is looked at, so no onset is given. A clear window, in which it stays under 1 just above the plasmon, is looked for only where the plasmon lies under 5 eV.", "At 633 nm, depending on the polarisation, it reflects 60% across c and 58% along c, a contrast of 3 points by the unrounded values.", "The absorption of a small sphere of it in water has no strong, clear peak between 0.5 and 5 eV, but rises to 48 μm² per μm³ by 5 eV. The sphere's plasmon needs ε₁ near −3.5 and a small ε₂.", "From 3.23 eV to 4.76 eV, ε₁ is negative for one polarisation and positive for another, and that is the widest of several such stretches. But to count as hyperbolic it has to be larger in size than ε₂ in both, and no such range is 0.05 eV wide. Within that stretch it comes nearest at 4.20 eV, where ε is −0.85 + 9.8i across c and 1.2 + 9.8i along c.", "The order of its spins splits polarisations that the structure makes alike, so its contrast between polarisations and any hyperbolic range may owe something to that order, and aren't given as values.", "The remaining notes are on the crystal's structure and ground state.", "The crystal lies 10 meV per atom above another structure of this formula, one built by analogy with a form of VFeP, in space group Pnma.", "A non-collinear magnetic order, of which none was calculated, is likely to be lower.", "In its magnetic order, a distortion shifts atoms by up to 0.04 Å, which is averaged out in the structure that is given."]}, "run_times": {"this_property": ["r²SCAN single point with independent-particle optics (9 atoms, 792 k-points, 396-point k-mesh for the optics, 118 bands, k·p interpolation between the k-points, spin-polarised): 62 s on 16 vCPUs (AMD EPYC)."]}}